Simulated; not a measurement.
{"formula": "TiTa2VC4", "space_group": "P2/m", "property": "plasma frequency and Fermi velocity", "method": {"name": "r²SCAN", "program": "The DFT code and BoltzTraP2 26.3.1", "known_error": "In our tests on 28 metals, its plasma frequencies missed the measured ones by 13% in the median and were mostly too high, most of all in the magnets Fe and FeSn, at 1.7 and 2.6 times the measured."}, "notes": ["BoltzTraP2 interpolated the bands from 950 irreducible k-points. The sums over the Fermi surface are at 300 K, without spin–orbit coupling. The plasma frequency is Drude's, unscreened. All electrons are taken to have one mean free path λ, which isn't calculated. Correlations that make electrons heavier are left out.", "These are the figures of the magnetic order that is given, and can change much with that order.", "The remaining notes are on the crystal's structure and ground state.", "r²SCAN can give a metal moments that are too large, or that the real one lacks, and can choose the wrong order."], "values": {"plasma_frequency_eV": 3.74, "rms_fermi_velocity_1e5_m_per_s": 4.29, "resistivity_times_mean_free_path_1e-16_ohm_m2": 16.4, "lowest_plasma_frequency_eV": 3.3, "highest_plasma_frequency_eV": 4.16, "resistivity_times_mean_free_path_along_best_axis_1e-16_ohm_m2": 13.2, "resistivity_times_mean_free_path_along_worst_axis_1e-16_ohm_m2": 21.6}, "structure": {"cell": {"a": 5.318, "b": 3.1, "c": 5.357, "beta": 109.55}, "sites": [["Ti", "1a", 0, 0, 0], ["Ta", "1e", 0.5, 0.5, 0], ["Ta", "1g", 0.5, 0, 0.5], ["V", "1f", 0, 0.5, 0.5], ["C", "2m", 0.2435, 0, 0.7466], ["C", "2n", 0.2446, 0.5, 0.2498]], "relaxed_in": "r²SCAN", "starting_structure": "a calculated one from the Alexandria database"}, "ground_state": {"method": "r²SCAN", "program": "dft", "energy_above_hull_meV_per_atom": 53, "magnetic_order": "antiferromagnetic"}, "notes_on_the_results": {"notes": ["The plasma frequency is 4.16 eV at 5° from [101], 3.71 along b and 3.30 at 4° from [10−1], with a root mean square of 3.74. On their own k-mesh, these sums have 0.30 states per eV and atom at the Fermi level.", "The resistivity times λ is 13.2 × 10⁻¹⁶ Ω m² at 4° from [101], 16.4 along b and 21.6 at 4° from [10−1], with a harmonic mean of 16.4."]}, "run_times": {"this_property": ["r²SCAN single point with band energies, 6 runs (16 atoms, 504 k-points, spin-polarised): from 33 s (bands at 130 k-points) to 59 s (bands at 320 k-points) on 16 vCPUs (AMD EPYC), summing to 4.4 min.", "BoltzTraP2, band interpolation and Boltzmann transport, 3 runs (16 atoms): from 4 s (12 bands, 130 irreducible k-points) to 8 s (14 bands, 950 irreducible k-points) on 4 vCPUs (AMD EPYC), summing to 17 s.", "Together these used 72 vCPU-minutes."]}}